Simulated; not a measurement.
{"formula": "RuS2", "space_group": "Pa-3", "property": "an insulator's gap by GW with its levels iterated, and r²SCAN's screening held", "method": {"name": "evGW₀, starting from the crystal as relaxed in r²SCAN", "program": "VASP 6.6.1; our DFT code", "as_run": ["evGW₀, by VASP on top of our DFT code's G₀W₀, on the structure that r²SCAN relaxed in our DFT code, without spin–orbit coupling or phonons. The levels in G are iterated, while the orbitals and the screening stay r²SCAN's."], "by_quantity": ["band gap, least direct gap: evGW₀"], "in_general": "The quasiparticle levels are put back into the Green's function until they reproduce themselves, while the orbitals and the screening stay r²SCAN's. That suits s and p semiconductors, and fails where r²SCAN's bands are poor. Spin–orbit coupling and phonons are left out. On nine simple solids it missed measured gaps, with phonons' effect removed, by 0.1 eV on average and 0.4 at worst. Those tests extrapolated the basis, where this calculation takes our DFT code's correction for it, and their errors needn't hold where compact d or f levels form a band edge. Our DFT code calculates the first step and VASP the further cycles. Our own scripts extrapolate the first step in k-points, apply our DFT code's correction for the incomplete basis, add the cycles' change, and interpolate onto denser bands."}, "notes": ["evGW₀, by VASP on top of our DFT code's G₀W₀, on the structure that r²SCAN relaxed in our DFT code, without spin–orbit coupling or phonons. The levels in G are iterated, while the orbitals and the screening stay r²SCAN's."], "caution": "Some of these results are doubtful; see the notes after them.", "values": {"band_gap_by_evGW₀_in_eV": 1.19, "least_direct_gap_by_evGW₀_in_eV": 1.42}, "structure": {"cell": {"a": 5.632}, "sites": [["Ru", "4a", 0, 0, 0], ["S", "8c", 0.3878, 0.3878, 0.3878]], "relaxed_in": "r²SCAN", "starting_structure": "a measured one from the Crystallography Open Database"}, "notes_on_the_results": {"notes": ["Band gap by evGW₀: 1.19 eV, indirect, from a point near k = (0.45, 0, 0) to Γ. The least direct gap is 1.42 eV, at Γ. Here k is in the reciprocal axes of the conventional cell.", "Between the two edge states r²SCAN gives a gap of 0.87 eV, one step of GW from it gives 1.21 and evGW₀ gives 1.19.", "One step keeps only the share Z of the correction, 0.74 at the top and 0.79 at the bottom.", "Convergence: the first step is our DFT code's, extrapolated in its k-mesh, and with that program's own correction for its incomplete basis, which VASP's cycles lack. What the cycles add to it is VASP's, on 16 k-points with the screening cut off at 100 eV. The numerical error is about ±0.28 eV, its largest part from the first step. That error's share from the basis isn't measured for this crystal, but is taken as 40% of G₀W₀'s correction for it, and at least 0.25 eV, with more for the cycles.", "The compact d levels of Ru converge very slowly with the basis in GW, so where they form a band edge, the gap rests on our DFT code's correction for that basis, and may be off by a few tenths of an eV. But its accuracy isn't established for Ru, where the error may be larger."], "on_the_method": {"caveats": ["The compact d levels of Ru converge very slowly with the basis in GW, so where they form a band edge, the gap rests on our DFT code's correction for that basis, and may be off by a few tenths of an eV. But its accuracy isn't established for Ru, where the error may be larger.", "The numerical error is about ±0.28 eV, its largest part from the first step. That error's share from the basis isn't measured for this crystal, but is taken as 40% of G₀W₀'s correction for it, and at least 0.25 eV, with more for the cycles."], "uncertainty_of_the_calculation": {"band gap": "0.28 eV"}}}, "run_times": {"this_calculation": ["Our DFT code, G₀W₀@r²SCAN quasiparticle energies with their ground state, 2 runs (12 atoms, 462 bands, 100 eV screening cutoff): 1.9 min (32 k-points) and 3.0 min (54 k-points) on 4 vCPUs (AMD EPYC).", "Our DFT code, G₀W₀@r²SCAN quasiparticle energies without the basis correction, with their ground state (12 atoms, 54 k-points, 462 bands, 100 eV screening cutoff): 63 s on 4 vCPUs (Intel Xeon).", "Our DFT code, G₀W₀@r²SCAN quasiparticle energies with the basis correction, with their ground state (12 atoms, 54 k-points, 297 bands, 100 eV screening cutoff): 58 s on 4 vCPUs (Intel Xeon).", "Our DFT code, r²SCAN single point with band energies, 2 runs (12 atoms, 128 k-points): 3 s (bands at 8 k-points) and 7 s (bands at 1 k-point) on 4 vCPUs."]}}